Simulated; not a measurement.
{"formula": "Bi2WO6", "space_group": "C2/m", "property": "Seebeck coefficient against doping and temperature", "of": {"carriers": "holes"}, "method": {"name": "Boltzmann equation at a constant relaxation time, on HSE06's bands with spin–orbit coupling, as our own script fitted them to its levels and r²SCAN's", "program": "The DFT code and BoltzTraP2 26.3.1", "known_error": "In our only tests with gaps over 1 eV in r²SCAN, on three oxides and TiCoSb, whose gaps reach 2.2 eV, it fell short of all 14 measured coefficients, typically by a third. Our checks add no k-points between the lines that a note describes, so a value can occasionally be off by several times what they show, above all where many bands cross near an edge, as in a supercell."}, "notes": ["Each mass is that of one parabolic band with as many holes and the same conductivity or Seebeck coefficient.", "While one sign of carrier conducts, the coefficient depends on how the relaxation time changes with energy, and not on its length. The second set of values has scattering in proportion to the density of states, which in doped crystals missed measurements by more, nearly always falling short, and sometimes had the wrong sign.", "Doping only moves the Fermi level in the static crystal's bands, which is crude at 10²¹ per cm³. Phonon drag and polarons are left out, and whether the crystal can be so doped or so heated isn't calculated.", "The remaining notes are on the crystal's structure and ground state.", "A real form can lie above another if it is made at high pressure or temperature. DFT can also misrank two forms, as r²SCAN puts rutile above anatase, and hcp Co above bcc.", "With spin–orbit coupling a gap in r²SCAN is usually too narrow, so it needn't be nearer the real one than the gap without."], "caution": "Some of these results are doubtful; see the notes after them.", "values": {"net_doping_per_cm3": [1e+18, 1e+19, 1e+20, 1e+21], "seebeck_coefficient_microvolt_per_K": {"300 K": [684, 485, 286, 88], "600 K": [739, 541, 342, 147], "900 K": [777, 579, 380, 185]}, "seebeck_coefficient_with_scattering_by_density_of_states_microvolt_per_K": {"300 K": [694, 496, 298, 86], "600 K": [727, 528, 328, 119], "900 K": [751, 552, 353, 151]}, "seebeck_coefficient_by_axis_microvolt_per_K": {"best conducting": {"300 K": [686, 488, 289, 88], "600 K": [737, 538, 340, 142], "900 K": [769, 571, 372, 175]}, "second": {"300 K": [653, 455, 256, 67], "600 K": [738, 540, 343, 170], "900 K": [821, 622, 426, 250]}, "third": {"300 K": [708, 509, 313, 138], "600 K": [800, 602, 404, 212], "900 K": [838, 639, 441, 237]}}, "conductivity_over_relaxation_time_1e18_per_ohm_m_s": {"300 K": [0.01, 0.1, 1.0, 9.0], "600 K": [0.0089, 0.089, 0.88, 8.1], "900 K": [0.0077, 0.077, 0.77, 7.2]}, "conductivity_over_relaxation_time_by_axis_1e18_per_ohm_m_s": {"best conducting": {"300 K": [0.027, 0.27, 2.7, 24], "600 K": [0.024, 0.24, 2.3, 22], "900 K": [0.02, 0.2, 2.0, 18]}, "second": {"300 K": [0.0029, 0.028, 0.27, 1.9], "600 K": [0.0021, 0.021, 0.21, 1.8], "900 K": [0.002, 0.02, 0.2, 2.0]}, "third": {"300 K": [0.00078, 0.0078, 0.077, 0.83], "600 K": [0.00097, 0.0097, 0.098, 1.1], "900 K": [0.0011, 0.011, 0.11, 1.2]}}, "fermi_level_below_the_valence_band_top_eV": {"300 K": [-0.15, -0.09, -0.03, 0.06], "600 K": [-0.35, -0.23, -0.11, 0.04], "900 K": [-0.56, -0.38, -0.2, 0.0]}, "conductivity_mass_in_electron_masses": {"300 K": [2.8, 2.8, 2.8, 3.1], "600 K": [3.2, 3.2, 3.2, 3.5], "900 K": [3.6, 3.6, 3.7, 3.9]}, "seebeck_mass_in_electron_masses": {"300 K": [4.4, 4.4, 4.2, 3.1], "600 K": [3.4, 3.3, 3.3, 3.0], "900 K": [3.0, 3.0, 3.0, 2.8]}, "highest_power_factor_over_relaxation_time_1e10_W_per_m_K2_s": {"300 K": 11, "600 K": 18, "900 K": 25}, "doping_at_that_power_factor_per_cm3": {"300 K": 3e+20, "600 K": 7e+20, "900 K": 1e+21}, "seebeck_coefficient_at_that_power_factor_microvolt_per_K": {"300 K": 183, "600 K": 178, "900 K": 185}, "gap_of_these_bands_eV": 3.04}, "structure": {"cell": {"a": 16.205, "b": 3.809, "c": 8.247, "beta": 102.09}, "sites": [["Bi", "4i", 0.167, 0, 0.07], ["Bi", "4i", 0.1798, 0, 0.6034], ["W", "4i", 0.4967, 0, 0.2961], ["O", "4i", 0.0062, 0, 0.6851], ["O", "4i", 0.2318, 0, 0.3647], ["O", "4i", 0.2526, 0, 0.8819], ["O", "4i", 0.3917, 0, 0.1615], ["O", "4i", 0.4219, 0, 0.4898], ["O", "4i", 0.4289, 0, 0.8329]], "relaxed_in": "r²SCAN", "starting_structure": "a calculated one from the Materials Project"}, "ground_state": {"method": "r²SCAN", "program": "dft", "energy_above_hull_meV_per_atom": 22, "magnetic_order": "none"}, "notes_on_the_results": {"notes": ["The bands are r²SCAN's, corrected by a fit to HSE06's own levels at 39 k-points. Near the edges the fit misses a point that is left out of it by about 3 meV, on average.", "The bands have a gap of 3.04 eV, against a gap of 2.30 eV in r²SCAN with spin–orbit coupling.", "Within 0.3 eV of their top, the valence bands have maxima at a point near k = (0.01, 0.47, 0) (2 valleys), at the zone-boundary point k = (0.5, 0.5, 0) (one valley, 0.11 eV lower) and at the zone-boundary point k = (0, 0, 0.5) (one valley, 0.20 eV lower). Here k is in the reciprocal axes of the conventional cell. Valleys with a barrier of under 15 meV between them count as one. Where two bands cross, the interpolation can make the crossing look like a valley.", "The sums count the calculated bands' states within 1.2 eV of the band edges, with BoltzTraP2's limit on the Fermi function's argument (fd._FD_XMAX) set to 60. For the second set, our script finds the mean squared velocity at each energy in bins of 0.005 meV, on up to eight randomly shifted k-meshes.", "BoltzTraP2 interpolated the bands from 570 k-points that symmetry leaves distinct, and misses further points near the edges by about 1 meV. The crystal's lattice planes lie up to 8.1 Å apart, so each k-point near a band edge was put on a line of 16 across the zone, at right angles to those planes. As a check, the sums were repeated with lines of half as many, and with a Fourier series that is smoother from one line to the next, each time with other random shifts. That changes the given tables of Seebeck coefficients and conductivities by 1% or less, with a coefficient's size taken as at least 86 μV/K and at most 500.", "The values without an axis are for grains of all orientations side by side. In so low a symmetry the axes are the conductivity's principal ones, which are found anew at each doping and temperature. It can conduct under 5% as well along the third as it does at best, so the coefficient there is of little use.", "The highest power factor is sought among the dopings of 10¹⁷ to 10²¹ per cm³ that give the coefficient the carriers' own sign, and leave the Fermi level within 0.5 eV of the gap. At 900 K it is still rising at one of those limits.", "The remaining notes are on the crystal's structure and ground state.", "The crystal lies 22 meV per atom above another structure of this formula, a measured one (COD 2108252) in space group Pca2_1.", "Without spin–orbit coupling, a wide gap in r²SCAN of an oxide of Bi is typically within about 10% of the measured edge of absorption."]}, "run_times": {"this_property": ["r²SCAN+SOC single point with band energies, 10 runs (18 atoms, 36 k-points): from 9 s (bands at 9 k-points) to 2.5 min (bands at 88 k-points) on 16 vCPUs, summing to 8.4 min.", "Gaussian-process model of a hybrid's correction to the bands, 3 runs: 1 to 2 s each on 4 vCPUs (AMD EPYC), summing to 5 s.", "HSE06+SOC single point with band energies, 4 runs (18 atoms, 25 k-points, light settings): from 62 s to 1.8 min (both of those: bands at 9 k-points) on 32 vCPUs (AMD EPYC), summing to 5.2 min.", "BoltzTraP2, band interpolation and Boltzmann transport, 3 runs (18 atoms, 11 bands): from 15 s (290 irreducible k-points) to 19 s (570 irreducible k-points) on 4 vCPUs (AMD EPYC), summing to 51 s.", "BoltzTraP2, band interpolation and search for valleys (18 atoms, 11 bands, 223 irreducible k-points): 3 s on 4 vCPUs (AMD EPYC).", "Together these used 5.1 vCPU-hours."]}}